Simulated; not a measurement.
{"formula": "SrYCuS3", "space_group": "P2_1/m", "property": "electric field gradients and quadrupole couplings", "method": {"name": "r²SCAN", "program": "dft", "known_error": "In our tests on 74 crystals, 83 quadrupole couplings of various elements lay typically 10% from the measured ones, and within 25% four times in five, though small ones can be far off."}, "notes": ["The gradients are for atoms at rest. Vzz is the tensor's principal value of largest size. A coupling is the size of eQVzz/h, for the isotope's tabulated quadrupole moment Q (Stone, IAEA, INDC(NDS)-0833, 2021). A site's number counts its element's sites in the structure's order.", "The remaining notes are on the crystal's structure and ground state.", "r²SCAN puts Cu's and Ag's filled d levels too high, so such a compound's gap is typically 0.6 to 1.1 eV too narrow, and can close."], "caution": "Some of these results are doubtful; see the notes after them.", "values": {"sites": {"Sr": {"Vzz_1e21_V_per_m2": 1.71, "asymmetry": 0.11, "isotope": "87Sr", "quadrupole_coupling_size_MHz": 12.6, "highest_NQR_line_MHz": 2.1}, "Y": {"Vzz_1e21_V_per_m2": -1.43, "asymmetry": 0.86}, "Cu": {"Vzz_1e21_V_per_m2": 1.16, "asymmetry": 0.3, "Vzz_axis": "at 14° to its shortest bond (to S)", "isotope": "63Cu", "quadrupole_coupling_size_MHz": 6.17, "highest_NQR_line_MHz": 3.13}, "S1": {"Vzz_1e21_V_per_m2": 3.52, "asymmetry": 0.05, "isotope": "33S", "quadrupole_coupling_size_MHz": 5.91, "highest_NQR_line_MHz": 2.96}, "S2": {"Vzz_1e21_V_per_m2": -1.1, "asymmetry": 0.49, "isotope": "33S", "quadrupole_coupling_size_MHz": 1.85, "highest_NQR_line_MHz": 0.96}, "S3": {"Vzz_1e21_V_per_m2": -4.98, "asymmetry": 0.04, "isotope": "33S", "quadrupole_coupling_size_MHz": 8.35, "highest_NQR_line_MHz": 4.18}}}, "structure": {"cell": {"a": 8.273, "b": 3.923, "c": 8.63, "beta": 103.63}, "sites": [["Sr", "2e", 0.187, 0.25, 0.2363], ["Y", "2e", 0.6718, 0.25, 0.1689], ["Cu", "2e", 0.0833, 0.25, 0.587], ["S", "2e", 0.1065, 0.25, 0.8618], ["S", "2e", 0.5624, 0.25, 0.8371], ["S", "2e", 0.7879, 0.25, 0.4881]], "relaxed_in": "r²SCAN", "starting_structure": "a calculated one from the Open Quantum Materials Database"}, "ground_state": {"method": "r²SCAN", "program": "dft", "energy_above_hull_meV_per_atom": 22, "magnetic_order": "none"}, "notes_on_the_results": {"notes": ["By Löwdin's projections, Cu's d orbitals hold 9.79 electrons, and dxy + dx²−y² − (dxz + dyz)/2 − dz² is +0.02, with z along the axis of Vzz. These counts move charge from anions to cations, so they compare only between sites with like neighbours, and to about 0.03 electron. A positive imbalance makes Vzz more positive, but uneven p orbitals, which aren't counted, often outweigh it.", "Where the asymmetry is near 1, Vzz's sign and axis say little.", "The remaining notes are on the crystal's structure and ground state.", "The crystal lies 22 meV per atom above another structure of this formula, one built by analogy with a form of SrGdCuS₃, in space group Pnma."]}, "run_times": {"this_property": ["r²SCAN single point with electric field gradients (12 atoms, 150 k-points): 22 s on 4 vCPUs (AMD EPYC).", "r²SCAN single point (12 atoms, 150 k-points): 26 s on 4 vCPUs (AMD EPYC).", "Together these used 3.2 vCPU-minutes."]}}